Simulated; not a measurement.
{"formula": "Sr4FePtO8", "space_group": "Cmmm", "property": "magnetic moments under pressure", "method": {"name": "r²SCAN+U (U = 2.5 eV on Fe), from cells of slightly less and more volume with the shape and atoms relaxed, at 0 K", "program": "dft", "known_error": "In our tests of r²SCAN on three strongly magnetic metals, the net moment's fall with pressure was within 12% of the measured one in two of them, but three times too small in YFe₂, and in 29 crystals whose d ln m/d ln V was 1 or more, another meta-GGA found no magnetic order in half, and typically differed by a factor of two in the rest."}, "notes": ["The values leave out spin–orbit coupling.", "The remaining notes are on the crystal's structure and ground state.", "r²SCAN+U can choose the wrong magnetic order, or give one to a crystal that really has none."], "caution": "Some of these results are doubtful; see the notes after them.", "values": {"log_moment_slope_with_log_volume": null, "hydrostatic_bulk_modulus_GPa": 116}, "structure": {"cell": {"a": 5.547, "b": 12.468, "c": 5.552}, "sites": [["Sr", "4i", 0, 0.3561, 0], ["Sr", "4j", 0, 0.1429, 0.5], ["Fe", "2a", 0, 0, 0], ["Pt", "2c", 0.5, 0, 0.5], ["O", "4i", 0, 0.1576, 0], ["O", "4j", 0, 0.337, 0.5], ["O", "8o", 0.2489, 0, 0.2483]], "relaxed_in": "r²SCAN+U (U = 2.5 eV on Fe)", "starting_structure": "a calculated one, made by putting other elements into a structure from the Materials Project or the Crystallography Open Database and relaxing it with the learned potential PET-OMat"}, "ground_state": {"method": "r²SCAN+U", "program": "dft", "energy_above_hull_meV_per_atom": 6, "magnetic_order": "ferromagnetic", "kind_of_order_is_decided_in_this_method": false}, "notes_on_the_results": {"notes": ["With 2% less and more volume (steps of 0.02 in ln V), and the shape and atoms relaxed, in the same magnetic order, the pressure changes by +2.52 and −2.13 GPa, which is a bulk modulus of 116 GPa. Each 1% of volume changes a by 0.34%, b by 0.32% and c by 0.34%.", "The integral of the spin density's size, which is 0.37 μB per atom, changes by −2.26% when squeezed and by +4.40% when stretched. Those make no single slope, as where the spin state changes. The squeezed side alone gives a d ln m/d ln V of 1.13 and the stretched side 2.20, and neither counts as a result.", "The remaining notes are on the crystal's structure and ground state.", "The magnetic order is undecided, since the lowest states are too close to rank with confidence.", "The ground state's Fermi level lies about 0.4 eV below a gap of about 0.9 eV, with 1 hole between them for every 14 atoms.", "The crystal comes out as a metal with its U, which suits insulators: a U favours moments, and an order of charges or orbitals that would open a gap can be missed.", "Spin–orbit coupling takes the ground state's density of states at the Fermi level from 0.40 to 0.49 per eV per atom."]}, "run_times": {"this_property": ["r²SCAN+U relaxation in a fixed cell, 6 runs (14 atoms, 480 k-points, spin-polarised): from 43 s (4 steps) to 69 s (5 steps) on 16 vCPUs (AMD EPYC), summing to 5.8 min."]}}